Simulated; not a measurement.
{"formula": "Tb2Ni3B6", "space_group": "Cmmm", "property": "optical response and colour of a metal", "method": {"name": "r²SCAN", "program": "our DFT code", "known_error": "In our tests on 21 metals, its reflectance near 633 nm missed the measured one by 4 percentage points in the median, but by 19 to 28 in copper, TiN and AuAl₂, and in an earlier test by 38 in VN."}, "notes": ["The spectrum is that of independent particles, without local fields or spin–orbit coupling. The free electrons' damping isn't calculated, but taken as 0.1 eV. The transitions between bands are smeared by 0.1 eV, and their lifetimes, which would smooth peaks and dips, are left out.", "A reflectance is a flat surface's at normal incidence, and the colour is that of its mirror reflection in daylight. They and ε are means over polarisations. The film is free-standing and has that mean ε, and the sunlight is AM1.5G. The sphere is far smaller than the wavelength, and a value for a range is a mean over photon energy.", "These are the figures of the magnetic order that is given, and can change much with that order. The plasma energy and colour can be far off if the moments are false. The 4f electrons of Tb are held in the core, so every transition from or to them is missing.", "The lowest plasmon is taken as the first energy at which ε₁ rises through zero with an ε₂ under 2, or under 5 if that zero is sharp. The strongest peak of energy loss can lie far higher. Over 8 eV ε₁ often grazes zero, so the plasmon can be many eV wide, and another zero could have counted. Its energy hasn't been tested against measurement.", "The remaining notes are on the crystal's structure and ground state.", "Tb is calculated as trivalent, with its 4f electrons held in the core, so their moment and levels are left out. Its PAW file is pslibrary's, regenerated with an added f projector that was set by agreement with VASP."], "caution": "The crystal's structure or ground state is in some doubt; see the notes after the results.", "values": {"unscreened_plasma_energy_of_free_electrons_eV": 3.28, "least_unscreened_plasma_energy_over_polarisations_eV": 2.76, "polarisation_of_plasmon_and_onset": "along c", "lowest_plasmon_eV": 18.27, "interband_onset_eV": null, "reflectance_percent": {"450 nm": 47, "550 nm": 50, "633 nm": 58, "650 nm": 59}, "permittivity_at_633_nm": {"ε1": -5.1, "ε2": 18}, "interband_ε2": {"0.5 eV": 52, "0.75 eV": 36, "1 eV": 38, "1.25 eV": 35, "1.5 eV": 29, "2 eV": 16, "3 eV": 12, "5 eV": 6.3}, "plasmonic_quality_−ε1/ε2_at_633_nm": 0.29, "colour_CIELAB": {"L*": 77, "a*": 4, "b*": 4, "C*": 6}, "sunlight_absorbed_by_an_opaque_piece_percent": 43, "daylight_through_a_10_nm_film_percent": 30, "width_of_hyperbolic_range_eV": 0.0, "absorption_of_a_small_sphere_in_water_um2_per_um3": {"400 to 700 nm": 19, "700 to 1350 nm": 4.7}, "mean_interband_ε2_from_800_to_2500_nm": 37}, "structure": {"cell": {"a": 7.723, "b": 8.643, "c": 3.469}, "sites": [["Tb", "4i", 0, 0.2253, 0], ["Ni", "2c", 0.5, 0, 0.5], ["Ni", "4g", 0.2734, 0, 0], ["B", "4h", 0.1134, 0, 0.5], ["B", "8q", 0.2347, 0.3512, 0.5]], "relaxed_in": "r²SCAN", "starting_structure": "a calculated one from the Materials Project"}, "ground_state": {"method": "r²SCAN", "program": "our DFT code", "energy_above_hull_meV_per_atom": 14, "magnetic_order_without_4f_moments": "ferromagnetic", "kind_of_order_is_decided_in_this_method": false}, "notes_on_the_results": {"notes": ["The free electrons' plasma energy is 3.28 eV (2.8 along a, 3.5 along b and 3.6 along c). The plasmon is given for light polarised along c, where the crystal conducts best. That polarisation's ε₁ first rises through zero at 0.68 eV, but with an ε₂ of 30 that is too damped to count as a plasmon. The lowest zero that is sharp, or has little loss, is the plasmon at 18.27 eV.", "For light polarised along c, the ε₂ of the transitions between bands is already over 1 at 0.3 eV, the lowest energy that is looked at, so no onset is given. A clear window, in which it stays under 1 just above the plasmon, is looked for only where the plasmon lies under 5 eV.", "At 633 nm, depending on the polarisation, it reflects 59% along a, 58% along b and 56% along c, a contrast of 3 points.", "The absorption of a small sphere of it in water has no strong, clear peak between 0.5 and 5 eV, but rises to 50 μm² per μm³ by 5 eV. The sphere's plasmon needs ε₁ near −3.5 and a small ε₂.", "From 0.43 eV to 1.44 eV, ε₁ is negative for one polarisation and positive for another, and that is the widest of several such stretches. But to count as hyperbolic it has to be larger in size than ε₂ in both, and no such range is 0.05 eV wide. Within that stretch it comes nearest at 1.20 eV, where ε is 11 + 39i along a, −9.6 + 33i along b and 2.8 + 38i along c.", "The remaining notes are on the crystal's structure and ground state.", "The magnetic order is undecided, since the lowest states are too close to rank with confidence. DFT often gives a metal weak moments, outside its 4f shells, that the real one lacks, so this one's may not be real."]}, "run_times": {"this_property": ["Our DFT code, r²SCAN single point with independent-particle optics (11 atoms, 768 k-points, 65 empty bands, spin-polarised): 29 min on 16 vCPUs (AMD EPYC)."]}}